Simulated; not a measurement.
{"formula": "BaTb2Mn2O7", "space_group": "C2/m", "property": "plasma frequency and Fermi velocity", "method": {"name": "r²SCAN+U (U = 1.7 eV on Mn)", "program": "Our DFT code and BoltzTraP2 26.3.1", "known_error": "In our tests on 28 metals, its plasma frequencies missed the measured ones by 13% in the median and were mostly too high, most of all in the magnets Fe and FeSn, at 1.7 and 2.6 times the measured."}, "notes": ["BoltzTraP2 interpolated the bands from 11841 irreducible k-points. The sums over the Fermi surface are at 300 K, without spin–orbit coupling. The plasma frequency is Drude's, unscreened. All electrons are taken to have one mean free path λ, which isn't calculated. Correlations that make electrons heavier are left out.", "These figures depend on the U, and this method can leave a real Mott insulator metallic.", "These are the figures of the magnetic order that is given, and can change much with that order.", "The remaining notes are on the crystal's structure and ground state.", "Tb is calculated as trivalent, with its 4f electrons held in the core, so their moment and levels are left out. Its PAW file is pslibrary's, regenerated with an added f projector that was set by agreement with VASP.", "r²SCAN+U can choose the wrong magnetic order, or give one to a crystal that really has none."], "caution": "Some of these results are doubtful; see the notes after them.", "values": {"plasma_frequency_eV": 2.09, "rms_fermi_velocity_1e5_m_per_s": 4.94, "resistivity_times_mean_free_path_1e-16_ohm_m2": 58.8, "lowest_plasma_frequency_eV": 0.14, "highest_plasma_frequency_eV": 2.67, "resistivity_times_mean_free_path_along_best_axis_1e-16_ohm_m2": 38.1, "resistivity_times_mean_free_path_along_worst_axis_1e-16_ohm_m2": null, "spin_polarisation_of_current_percent": 100}, "structure": {"cell": {"a": 5.582, "b": 19.807, "c": 5.508, "beta": 89.98}, "sites": [["Ba", "4i", 0.2418, 0, 0.2536], ["Tb", "8j", 0.2243, 0.1831, 0.2685], ["Mn", "8j", 0.2456, 0.3964, 0.2457], ["O", "4g", 0, 0.1073, 0], ["O", "4g", 0, 0.3744, 0], ["O", "4h", 0, 0.1005, 0.5], ["O", "4h", 0, 0.3825, 0.5], ["O", "4i", 0.2785, 0, 0.7619], ["O", "8j", 0.1784, 0.21, 0.7225]], "relaxed_in": "r²SCAN+U (U = 1.7 eV on Mn)", "starting_structure": "a calculated one from the Materials Project"}, "ground_state": {"method": "r²SCAN+U", "program": "our DFT code", "energy_above_hull_meV_per_atom": 14, "magnetic_order_without_4f_moments": "ferromagnetic", "kind_of_order_is_decided_in_this_method": false}, "notes_on_the_results": {"notes": ["The plasma frequency is 2.67 eV at 4° from [10−1], 2.44 at 3° from [101] and 0.14 along b, with a root mean square of 2.09.", "The resistivity times λ is 38.1 × 10⁻¹⁶ Ω m² at 13° from [10−1], 40.7 at 13° from [101] and 7100 along b, with a harmonic mean of 58.8. A product of over 999 isn't given as a value, since it is only rough, and the k-mesh's noise can make it far too low.", "The mean plasma frequency is 2.09 eV for the majority spin and 0.00 eV for the minority spin, which add in squares. In these sums the two spins have 0.09 and 0.00 states per eV and atom. With one relaxation time, the current's spin polarisation is 100%, in favour of the majority spin.", "A plasma frequency under 0.2 eV may be mostly the k-mesh's noise.", "The remaining notes are on the crystal's structure and ground state.", "The magnetic order is undecided, since the lowest states are too close to rank with confidence.", "The crystal comes out as a metal with its U, which suits insulators: a U favours moments, and an order of charges or orbitals that would open a gap can be missed."]}, "run_times": {"this_property": ["Our DFT code, r²SCAN+U single point with band energies, 52 runs (24 atoms, 320 k-points, spin-polarised): from 69 s (bands at 78 k-points) to 4.8 min (bands at 408 k-points) on 16 vCPUs (AMD EPYC), summing to 2.1 h.", "BoltzTraP2, band interpolation and Boltzmann transport, 4 runs (24 atoms, 4 bands): from 2 s (78 irreducible k-points) to 10 s (1,491 irreducible k-points) on 4 vCPUs (AMD EPYC), summing to 17 s.", "BoltzTraP2, band interpolation and Boltzmann transport, 2 runs (24 atoms, 4 bands): 60 s (4,164 irreducible k-points) and 5.9 min (11,841 irreducible k-points) on 32 vCPUs (AMD EPYC).", "Together these used 37 vCPU-hours."]}}